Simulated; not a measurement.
{"formula": "Cs6Ag2Br3Cl", "space_group": "C2/m", "property": "refractive index and optical absorption", "method": {"name": "r²SCAN+rVV10 by independent particles, moved to HSE06's gap, without excitons, local fields, phonons or spin–orbit coupling", "program": "dft", "known_error": "In our tests on 54 crystals with direct gaps over 1.2 eV, it missed the refractive index measured below the gap by 3% on average, while Abbe numbers were about a quarter too high, and absorption near the edge was often only half the measured."}, "notes": ["The onsets share the error of HSE06's gap. In our tests on 80 compounds of Cu or Ag, HSE06 missed the measured gap by 0.35 eV on average, and was usually too narrow.", "Coordinates of k are in the reciprocal axes of the conventional cell.", "The remaining notes are on the crystal's structure and ground state.", "r²SCAN+rVV10 puts Cu's and Ag's filled d levels too high, so such a compound's gap is typically 1 to 2 eV too narrow, and can close."], "values": {"refractive_index_at_long_wavelengths": 1.86, "electronic_permittivity": 3.45, "refractive_index_at_589_nm": 2.08, "refractive_index_at_589_nm_by_polarisation": {"at 34° from c": 1.99, "at 48° from a": 2.09, "along b": 2.15}, "birefringence_at_long_wavelengths": 0.033, "birefringence_at_589_nm": 0.154, "abbe_number": null, "onset_of_direct_absorption_at_1_per_μm_eV": 2.6, "onset_above_band_gap_eV": 0.23, "onset_of_direct_absorption_at_10_per_μm_eV": 2.64, "direct_absorption_at_589_nm_per_μm": 0, "efficiency_of_an_ideal_solar_cell_0.5_μm_thick_by_direct_absorption_percent": 9.5}, "structure": {"cell": {"a": 22.381, "b": 5.093, "c": 10.308, "beta": 103.99}, "sites": [["Cs", "4i", 0.1639, 0, 0.0957], ["Cs", "4i", 0.1627, 0, 0.5806], ["Cs", "4i", 0.4979, 0, 0.7392], ["Ag", "4i", 0.3325, 0, 0.1593], ["Br", "2a", 0, 0, 0], ["Br", "4i", 0.3313, 0, 0.6585], ["Cl", "2c", 0, 0, 0.5]], "relaxed_in": "r²SCAN+rVV10", "starting_structure": "a calculated one from the Alexandria database"}, "ground_state": {"method": "r²SCAN+rVV10", "program": "dft", "energy_above_hull_meV_per_atom": 116, "magnetic_order": "none"}, "notes_on_the_results": {"notes": ["Every transition is moved up by 0.29 eV, which makes the least direct gap 2.60 eV, as in HSE06. The band gap in HSE06 is 2.37 eV, and without phonons nothing is absorbed between the two.", "The transition across r²SCAN+rVV10's least direct gap, at the zone-boundary point k = (1, 0, −0.5), is forbidden or nearly so: its Kane energy 2|p|²/m is under 0.01 eV. The first transition at that point whose mean Kane energy is 1 eV or more lies 0.16 eV higher. But absorption is strong just above that gap, so the transition across the least direct gap doesn't describe the edge.", "Some polarisation reaches 1 per μm at 2.60 eV, and at 2.75 eV all of them do, a spread of 0.15 eV. The first polarisation lies along b and the last at 32° from c, 90° apart.", "Up to 10 eV, the mean ε₂, smoothed by 0.1 eV, has peaks of 4.1 at 3.0 eV, 4.1 at 3.5 eV, 1.8 at 5.6 eV and 1.9 at 6.2 eV.", "The mean index rises by 0.4866 from 656 to 486 nm, for an Abbe number of 2.2, which doesn't count, since the crystal absorbs at or near those wavelengths.", "Sunlight (AM1.5G) offers 7.9 mA/cm² above the band gap of 2.37 eV, of which a film 500 nm thick on a mirror, with no reflection at its front, absorbs 5.0 by direct transitions. With only the radiative loss of a perfect absorber with that gap, a film's efficiency would be 9.5%."]}, "run_times": {"this_property": ["HSE06 single point with band energies (12 atoms, 25 k-points, bands at 6 k-points): 21 s on 32 vCPUs (Intel Xeon).", "r²SCAN+rVV10 single point with independent-particle optics (12 atoms, 36 k-points, 153 bands, k·p interpolation between the k-points): 2.0 min on 4 vCPUs (Intel Xeon).", "r²SCAN+rVV10 single point with independent-particle optics (12 atoms, 36 k-points, 1 k-point for the optics, 29 empty bands): 75 s on 4 vCPUs (Intel Xeon).", "Together these used 24 vCPU-minutes."]}}